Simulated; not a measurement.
{"material": "amorphous SiO₂/largely crystalline HfO₂ with an oxide layer of Zr", "family": "dipole layers between amorphous silica and largely crystalline hafnia", "design": {"dopant": "Zr", "codopant": null, "share": 50}, "added_cations_1e14_per_cm2": {"Zr": 7.26}, "method": "Learned potentials made this structure. NEP89 quenched the two films, and PET-MAD relaxed them, and then, with every mass set to 25 u, melted the middle of the stack at 5000 K, held it at 3200 K for 4.5 ps, cooled it to 1400 K in 9 ps and then to 100 K, and relaxed it. r²SCAN at 500 eV (PAW, Γ point, dipole correction) then relaxed it for up to 12 steps, towards 0.12 eV/Å. Atoms tagged 0 stayed where the potentials put them, and those tagged 2 moved as one body. The undoped stacks' and crystalline oxides' values were calculated beforehand in the DFT code, with the same PAW files. A threshold shift is the vacuum step of a blank, which is the same stack with a layer of HfO₂, less this stack's.", "check_against_measurements": "This method missed its check: for six elements, differences between mean shifts were 0.32 V off, where 0.25 was allowed and predicting no change gives 0.44. That supports a large change's direction, and not its size. The other quantities are unchecked. No measured shift was compared for Zr.", "limits": "There is no silicon channel, gate metal or fixed charge, and the layer was put at the interface by hand. The potentials have no explicit long-range electrostatics. PET-MAD's energies favour large dipoles more than r²SCAN's do, so it probably exaggerates differences between layers. The slab's free faces can set its gap. The melt's height is fixed by an assumed volume for each oxide, which the added thickness mostly repeats.", "note": "This is one small glass. Its step scatters from glass to glass by 0.6 to 1.2 V, depending on the layer, so only the mean of many is a prediction. A state's shares are as the DFT code divides it among the atoms, and another division would give other shares.", "zero_of_the_shifts": "The blank only adds HfO₂ to HfO₂, which should shift nothing, yet its vacuum step lies 0.26 ± 0.05 V from that of the stack with no layer, for an unknown cause. So the zero of these shifts is unsure by about that much, and those from the blank were mostly more negative than the measured ones. This layer's mean shift is negative from the blank and positive from the stack with no layer, so the calculation doesn't show which way it moves a threshold.", "threshold_shift_of_all_cells_V": {"mean": -0.075, "standard_error": 0.065, "cells": 125, "mean_from_the_stack_with_no_layer": 0.199}, "r2SCAN": {"vacuum_step_hafnia_less_silica_eV": -1.188, "slab_gap_eV": 4.259, "highest_filled_state_shares": {"O": 0.96, "Si": 0.0, "Hf": 0.04, "Zr": 0.0}, "lowest_empty_state_shares": {"O": 0.42, "Si": 0.0, "Hf": 0.53, "Zr": 0.04}, "threshold_shift_V": -0.439, "largest_force_left_eV_per_angstrom": 0.119, "dopants": {"Zr": {"effective_coordination_number": 4.87, "oxygen_bond_angstrom": 2.048, "share_of_its_oxygens_on_Si": 0.48, "share_of_its_oxygens_on_Hf": 0.41}}, "Si_O_Si_bridges": 40, "oxygens_on_one_Si": 16, "O_O_bonds": 0}, "structure_from_the_learned_potentials": {"cell_angstrom": [10.5, 10.5, 29.0], "elements": "O O O Si O Si Si Si O O O O O O Si O Si Si O O O O O O Si O Si O O Si Si Si O Si O O O Si Si O O O O O O O O Si O O O Si O Si O O O O O O Si O Si O Si O Si O Si O Si O O O O O O O Hf O O O O O O Hf Hf Hf O Hf O Hf O O Hf O O O O O O O O O O Hf O O Hf O O O O Hf O Hf Hf O O O O Hf O Hf O O Hf O O O Hf Hf O O Hf Hf Hf Hf O Hf Hf O O Hf O Zr O O O O O Zr Zr O O O O Zr O O Zr O O O O Zr Zr Zr", "tags": "101000111111111001111000110001010101111100111011101011100000001001110000112112112122122211111222121211211222112211112222212112211111212222212221111111111111111111111111", "positions_angstrom": [[4.373, 5.905, 10.402], [4.009, 0.845, 5.678], [8.942, 2.606, 14.889], [4.506, 9.771, 5.793], [3.148, 3.468, 6.146], [2.521, 4.906, 6.742], [3.193, 4.965, 9.728], [9.226, 2.989, 9.19], [0.802, 3.752, 16.259], [6.533, 4.876, 9.591], [2.308, 7.222, 12.234], [9.299, 0.056, 13.802], [1.709, 5.33, 10.28], [7.604, 8.676, 14.631], [4.778, 1.242, 14.638], [4.399, 2.02, 8.039], [7.486, 9.611, 5.985], [4.299, 2.117, 9.663], [3.83, 5.114, 13.264], [3.813, 0.774, 10.488], [10.178, 8.46, 15.041], [7.993, 0.663, 5.844], [10.472, 0.589, 6.228], [8.596, 8.468, 5.571], [4.605, 9.843, 10.774], [3.524, 8.702, 10.377], [9.773, 7.464, 6.126], [3.448, 8.718, 5.082], [9.188, 4.302, 8.256], [9.906, 1.325, 14.645], [3.411, 1.947, 6.741], [8.684, 7.289, 11.108], [0.634, 7.739, 5.237], [2.829, 6.38, 13.531], [2.069, 1.305, 7.399], [6.886, 4.54, 15.631], [9.597, 5.932, 10.864], [9.084, 8.906, 13.946], [0.298, 4.75, 10.904], [8.163, 2.984, 10.383], [2.666, 6.396, 6.034], [0.243, 10.16, 8.624], [9.04, 8.401, 9.962], [3.365, 3.376, 10.08], [0.399, 4.345, 12.454], [9.349, 5.873, 6.054], [5.831, 9.83, 9.722], [2.116, 8.392, 11.124], [1.077, 8.006, 9.954], [8.902, 1.745, 8.122], [5.142, 9.395, 12.246], [9.834, 4.478, 6.767], [5.768, 2.385, 10.214], [6.71, 3.612, 10.622], [0.082, 3.332, 10.05], [1.863, 9.152, 6.922], [10.144, 7.732, 7.703], [6.03, 9.548, 5.212], [9.42, 3.087, 5.962], [0.948, 4.583, 6.916], [9.185, 1.55, 6.522], [3.348, 5.159, 8.1], [5.904, 6.34, 9.927], [7.209, 9.273, 7.548], [2.166, 7.961, 5.808], [6.456, 4.022, 12.164], [10.372, 8.606, 9.054], [7.046, 6.986, 10.969], [1.078, 0.036, 7.284], [4.611, 9.432, 7.391], [5.838, 8.989, 8.346], [5.655, 7.423, 8.734], [3.063, 4.313, 19.954], [9.1, 5.765, 14.696], [1.613, 4.345, 23.865], [5.465, 10.283, 15.0], [8.07, 8.134, 17.278], [4.052, 0.836, 23.915], [9.565, 0.965, 18.264], [8.712, 3.015, 17.897], [1.648, 2.598, 21.909], [4.075, 1.276, 13.174], [1.612, 0.845, 23.862], [6.865, 7.84, 23.866], [0.357, 0.83, 20.218], [5.49, 4.339, 22.392], [0.241, 4.342, 22.39], [8.158, 6.088, 23.49], [0.466, 4.16, 20.079], [6.8, 2.322, 19.759], [1.966, 0.076, 17.606], [2.17, 6.276, 19.824], [5.335, 9.705, 17.998], [4.055, 4.338, 23.916], [5.489, 0.837, 22.393], [9.302, 0.841, 23.918], [3.819, 6.215, 18.621], [1.65, 9.59, 21.908], [0.637, 2.314, 18.308], [9.305, 4.34, 23.915], [0.017, 0.844, 16.112], [0.481, 7.837, 20.203], [9.621, 2.593, 22.1], [6.191, 5.937, 17.788], [9.066, 5.728, 17.373], [8.156, 9.588, 23.491], [9.626, 9.593, 22.102], [4.373, 2.588, 22.102], [4.521, 9.679, 19.76], [3.12, 2.714, 18.079], [6.9, 6.091, 21.907], [9.624, 6.09, 22.096], [2.956, 8.339, 19.738], [4.468, 4.239, 18.271], [5.549, 7.926, 20.283], [10.367, 4.287, 18.042], [8.155, 2.59, 23.493], [4.374, 9.587, 22.1], [6.901, 9.584, 21.909], [6.864, 4.342, 23.863], [1.614, 7.839, 23.859], [7.37, 2.73, 16.309], [1.65, 6.087, 21.903], [9.648, 7.418, 18.506], [8.228, 1.027, 19.644], [4.375, 6.088, 22.1], [0.238, 0.844, 22.392], [5.919, 2.403, 14.763], [0.749, 1.914, 13.89], [5.886, 4.33, 20.104], [1.422, 9.694, 19.635], [1.993, 2.53, 19.866], [9.306, 7.838, 23.912], [7.889, 0.718, 16.849], [0.241, 7.839, 22.387], [5.493, 7.837, 22.393], [2.905, 6.087, 23.488], [2.904, 2.59, 23.491], [4.054, 7.837, 23.916], [6.537, 6.308, 19.705], [2.906, 9.586, 23.49], [6.898, 2.588, 21.91], [6.861, 0.839, 23.863], [1.944, 1.915, 16.652], [2.361, 7.857, 16.779], [7.63, 6.427, 15.947], [3.777, 7.431, 14.401], [3.561, 1.695, 15.598], [5.742, 7.798, 16.007], [9.011, 8.065, 12.535], [1.595, 5.906, 14.439], [5.574, 8.319, 13.901], [4.068, 6.832, 16.662], [5.542, 0.933, 20.283], [10.292, 9.42, 18.184], [0.842, 6.118, 18.34], [4.106, 4.892, 16.352], [0.102, 4.598, 14.404], [2.962, 0.574, 19.982], [2.127, 10.057, 14.616], [2.179, 0.69, 13.075], [1.635, 9.777, 11.834], [8.375, 6.86, 19.806], [6.325, 6.41, 13.923], [5.998, 2.792, 17.917], [5.634, 4.521, 13.874], [1.184, 9.26, 16.162], [6.751, 9.548, 16.662]]}, "structure_after_r2SCAN": {"cell_angstrom": [10.5, 10.5, 29.0], "elements": "O O O Si O Si Si Si O O O O O O Si O Si Si O O O O O O Si O Si O O Si Si Si O Si O O O Si Si O O O O O O O O Si O O O Si O Si O O O O O O Si O Si O Si O Si O Si O Si O O O O O O O Hf O O O O O O Hf Hf Hf O Hf O Hf O O Hf O O O O O O O O O O Hf O O Hf O O O O Hf O Hf Hf O O O O Hf O Hf O O Hf O O O Hf Hf O O Hf Hf Hf Hf O Hf Hf O O Hf O Zr O O O O O Zr Zr O O O O Zr O O Zr O O O O Zr Zr Zr", "tags": "101000111111111001111000110001010101111100111011101011100000001001110000112112112122122211111222121211211222112211112222212112211111212222212221111111111111111111111111", "positions_angstrom": [[4.361, 5.915, 10.397], [4.009, 0.845, 5.678], [8.795, 2.722, 14.702], [4.506, 9.771, 5.793], [3.148, 3.468, 6.146], [2.521, 4.906, 6.742], [3.174, 4.992, 9.719], [9.218, 2.987, 9.184], [0.644, 3.893, 16.092], [6.496, 4.859, 9.52], [2.246, 7.267, 12.129], [9.167, 0.165, 13.61], [1.678, 5.364, 10.212], [7.456, 8.812, 14.438], [4.621, 1.348, 14.478], [4.399, 2.02, 8.039], [7.486, 9.611, 5.985], [4.264, 2.147, 9.65], [3.665, 5.167, 13.177], [3.702, 0.802, 10.393], [10.038, 8.594, 14.913], [7.993, 0.663, 5.844], [10.472, 0.589, 6.228], [8.596, 8.468, 5.571], [4.476, 9.873, 10.659], [3.412, 8.732, 10.225], [9.773, 7.464, 6.126], [3.448, 8.718, 5.082], [9.188, 4.302, 8.256], [9.761, 1.442, 14.454], [3.411, 1.947, 6.741], [8.635, 7.32, 11.036], [0.634, 7.739, 5.237], [2.7, 6.452, 13.455], [2.069, 1.305, 7.399], [6.738, 4.645, 15.471], [9.554, 5.973, 10.761], [8.957, 9.021, 13.802], [0.263, 4.808, 10.828], [8.137, 2.986, 10.363], [2.666, 6.396, 6.034], [0.243, 10.16, 8.624], [8.942, 8.444, 9.886], [3.34, 3.407, 10.072], [0.353, 4.441, 12.379], [9.349, 5.873, 6.054], [5.774, 9.858, 9.698], [2.037, 8.431, 11.036], [0.974, 7.978, 9.927], [8.902, 1.745, 8.122], [4.941, 9.448, 12.146], [9.834, 4.478, 6.767], [5.728, 2.378, 10.232], [6.68, 3.617, 10.579], [0.07, 3.348, 10.036], [1.863, 9.152, 6.922], [10.144, 7.732, 7.703], [6.03, 9.548, 5.212], [9.42, 3.087, 5.962], [0.948, 4.583, 6.916], [9.185, 1.55, 6.522], [3.348, 5.159, 8.1], [5.888, 6.322, 9.902], [7.209, 9.273, 7.548], [2.166, 7.961, 5.808], [6.416, 4.102, 12.092], [10.308, 8.628, 9.034], [7.014, 6.973, 10.939], [1.078, 0.036, 7.284], [4.611, 9.432, 7.391], [5.838, 8.989, 8.346], [5.655, 7.423, 8.734], [2.751, 4.495, 19.722], [8.939, 5.911, 14.544], [1.314, 4.521, 23.638], [5.292, 10.389, 14.838], [7.905, 8.28, 17.075], [3.753, 1.012, 23.688], [9.374, 1.107, 18.072], [8.524, 3.15, 17.717], [1.349, 2.774, 21.681], [3.94, 1.393, 13.012], [1.313, 1.02, 23.634], [6.566, 8.015, 23.638], [0.079, 0.985, 19.989], [5.19, 4.515, 22.164], [-0.058, 4.517, 22.162], [7.859, 6.264, 23.262], [0.126, 4.264, 19.888], [6.595, 2.474, 19.548], [1.804, 0.225, 17.438], [1.982, 6.489, 19.628], [5.134, 9.827, 17.785], [3.756, 4.514, 23.688], [5.19, 1.013, 22.165], [9.003, 1.016, 23.69], [3.704, 6.374, 18.503], [1.351, 9.765, 21.68], [0.455, 2.457, 18.096], [9.006, 4.516, 23.688], [-0.141, 0.964, 15.925], [0.232, 8.008, 19.996], [9.322, 2.768, 21.872], [6.025, 6.092, 17.567], [8.872, 5.86, 17.219], [7.857, 9.763, 23.264], [9.327, 9.769, 21.874], [4.074, 2.763, 21.875], [4.297, 9.867, 19.53], [2.941, 2.821, 17.914], [6.6, 6.266, 21.679], [9.325, 6.266, 21.869], [2.724, 8.519, 19.541], [4.252, 4.357, 18.092], [5.296, 8.122, 20.062], [10.173, 4.429, 17.873], [7.856, 2.765, 23.265], [4.075, 9.762, 21.872], [6.602, 9.76, 21.681], [6.565, 4.518, 23.635], [1.315, 8.014, 23.632], [7.214, 2.842, 16.124], [1.351, 6.262, 21.676], [9.425, 7.561, 18.326], [7.96, 1.126, 19.386], [4.076, 6.263, 21.872], [-0.061, 1.019, 22.165], [5.781, 2.492, 14.598], [0.617, 2.01, 13.718], [5.621, 4.493, 19.886], [1.186, 9.858, 19.445], [1.76, 2.669, 19.669], [9.007, 8.014, 23.684], [7.728, 0.845, 16.624], [-0.058, 8.015, 22.16], [5.194, 8.013, 22.165], [2.606, 6.263, 23.26], [2.605, 2.765, 23.263], [3.755, 8.013, 23.688], [6.26, 6.488, 19.492], [2.607, 9.762, 23.262], [6.599, 2.764, 21.682], [6.562, 1.014, 23.635], [1.775, 2.045, 16.455], [2.233, 8.008, 16.681], [7.451, 6.545, 15.787], [3.643, 7.507, 14.312], [3.424, 1.839, 15.438], [5.611, 7.933, 15.84], [8.969, 8.126, 12.432], [1.434, 6.065, 14.353], [5.431, 8.394, 13.762], [3.94, 6.99, 16.539], [5.287, 1.124, 20.049], [10.106, 9.564, 17.965], [0.655, 6.26, 18.174], [3.91, 5.044, 16.21], [-0.052, 4.747, 14.292], [2.704, 0.748, 19.823], [2.017, 10.197, 14.484], [2.049, 0.792, 12.909], [1.546, 9.813, 11.727], [8.092, 7.059, 19.589], [6.174, 6.499, 13.788], [5.808, 2.941, 17.715], [5.494, 4.603, 13.745], [1.052, 9.385, 16.008], [6.584, 9.689, 16.476]]}, "run_times": ["melt and quench of 2 cells with the learned potential PET-MAD, 64 runs (168 atoms): 2,068 to 5,684 s each on 4 vCPUs (AMD EPYC, Intel Xeon).", "r²SCAN relaxation, 127 runs (168 atoms): 86 to 1,013 s each on 16 vCPUs (AMD EPYC, Intel Xeon).", "HSE06 single point, 4 runs (168 atoms): 453 to 601 s each on 16 vCPUs (AMD EPYC)."]}